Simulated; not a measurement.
{"formula": "Ni2Zn11", "space_group": "I-43m", "property": "relaxed structure and formation energy", "method": {"name": "r²SCAN", "program": "dft", "known_error": "On alloys and other crystals with few anions or none in our tests, it missed measured formation enthalpies by 0.05 eV per atom and volumes by 1.5% on average. Its competing phases and elements may have used one too. Put on one zero, their energies agreed within 0.13 meV per atom in nine of ten, but about one magnetic run in fifty ended in another state."}, "notes": ["A learned potential took the relaxation's first steps, and DFT finished it. No distortion of lower symmetry was looked for, except any that an order of spins or orbitals brings, so the crystal may be unstable against one.", "The hull is built from a list of measured and predicted phases of these elements, in the same method. Most of those were relaxed by a learned potential and then loosely by DFT, which in a few left the potential's cell as it was.", "In our tests the cohesive energies of 22 transition metals missed by 0.4 eV per atom on average, and a compound carries its elements' errors in proportion.", "The states at the Fermi level are averaged over about 0.1 eV.", "A label such as Zn1 counts that element's sites, in the structure's order.", "The formation energy is relative to ferromagnetic fcc Ni and hcp Zn.", "Our list of phases has no other structure of this formula, so none was compared."], "structure": {"cell": {"a": 8.815}, "sites": [["Ni", "8c", 0.1717, 0.1717, 0.1717], ["Zn", "8c", 0.3953, 0.3953, 0.3953], ["Zn", "12e", 0.355, 0, 0], ["Zn", "24g", 0.1932, 0.1932, 0.4554]], "relaxed_in": "r²SCAN", "before_relaxation": {"source": "a measured one from the Crystallography Open Database", "space_group": "I-43m", "cell": {"a": 8.921}, "sites": [["Ni", "8c", 0.1701, 0.1701, 0.1701], ["Zn", "8c", 0.3948, 0.3948, 0.3948], ["Zn", "12e", 0.356, 0, 0], ["Zn", "24g", 0.1931, 0.1931, 0.4563]]}}, "values": {"formation_energy_eV_per_atom": -0.168, "energy_above_hull_meV_per_atom": 0, "cohesive_energy_eV_per_atom": 2.13, "band_gap_eV": 0.0, "states_at_fermi_level_per_eV_per_atom": 0.13, "unenhanced_sommerfeld_coefficient_mJ_per_K2_per_mol_of_atoms": 0.3, "density_g_per_cm3": 8.11, "volume_Å3_per_atom": 13.17, "magnetic_order": "none", "dimensions_of_bonding": 3, "is_polar": false, "nearest_neighbours_Å": {"Ni–Zn": 2.52, "Zn–Zn": 2.56}, "neighbours": {"Ni": "12 Zn at 2.52 to 2.68 Å [icosahedron]", "Zn1": "9 Zn (3 at 2.56, 3 at 2.57 and 3 at 2.61 Å) and 3 Ni at 2.58 Å [icosahedron]", "Zn2": "11 Zn at 2.56 to 2.93 Å and 2 Ni at 2.68 Å", "Zn3": "2 Ni at 2.52 and 2.54 Å and 9 Zn at 2.57 to 2.93 Å"}, "lowest_mixture_of_other_formulas": [{"formula": "Ni3Zn22", "space_group": "C2/m", "share_of_atoms": 0.698, "formation_energy_eV_per_atom": -0.132, "structure_is_from": "the Materials Project"}, {"formula": "Ni16Zn53", "space_group": "Cmce", "share_of_atoms": 0.302, "formation_energy_eV_per_atom": -0.201, "structure_is_from": "the Materials Project"}], "energy_above_that_mixture_meV_per_atom": -15}, "measured": ["Measured at an unlisted temperature: a = 8.921 Å (Acta Chemica Scandinavica 22, 2743, 1968; COD 1523926). The relaxed volume is 3.5% smaller. In the measured cell, the relaxed fractional coordinates put every atom within 0.03 Å of its measured place.", "Measurements find no magnetic order, down to 0.35 K, from the specific heat (quoted by Ghanta et al., Inorganic Chemistry, 2021).", "Measured: volume 13.65 Å³/atom (diffraction)."], "notes_on_the_results": {"notes": ["The relaxed crystal is itself among the listed phases, one from the Materials Project, and the Materials Project or the COD lists a sample in its space group.", "No lower state came from starting with parallel spins."]}, "run_times": {"relaxation_and_ground_state": ["The learned potential PET-OMat, first guess at the structure, which DFT may not use (26 atoms): 12 s on 4 vCPUs (AMD EPYC).", "r²SCAN single point, 2 runs (26 atoms): 21 s (5×5×5 k-mesh, light settings) and 28 s (3×3×3 k-mesh, spin-polarised) on 4 vCPUs (AMD EPYC).", "r²SCAN single point, 3 runs (26 atoms): from 14 s (5×5×5 k-mesh, spin-polarised, light settings) to 18 s (7×7×7 k-mesh) on 16 vCPUs (AMD EPYC), summing to 46 s.", "r²SCAN relaxation (26 atoms, 5×5×5 k-mesh, 5 steps): 14 s on 16 vCPUs (AMD EPYC).", "r²SCAN single point with band energies (26 atoms, 5×5×5 k-mesh, bands at 47 k-points): 29 s on 16 vCPUs (AMD EPYC).", "Together these used 28 vCPU-minutes."]}}